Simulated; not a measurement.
{"formula": "CrRuIr2", "space_group": "P4/mmm", "property": "magnetocrystalline anisotropy and orbital moments", "method": {"name": "r²SCAN with spin–orbit coupling, in the projected form, by second variation, summed by tetrahedra", "program": "dft", "known_error": "On 20 ferromagnetic metals in our tests, given their measured structures and orders, it had the measured easy direction for 16 and the anisotropy constant within a factor of two for 10, but another order can reverse its sign. r²SCAN has no unique form for spins that can tilt. On 60 random magnets with small cells, in the DFT code but with smearing, older PAW data and coarser k-meshes, the spin–orbit part in its multicollinear form, which we trust less, differed from the projected form's by a median of 21%, and had the other sign for 6. In the projected form, second variation came within 10% of self-consistent runs for 56 of the 58 of those that had both."}, "notes": ["With so heavy an element, second variation can be a third off a self-consistent result.", "The anisotropy is for 0 K, and includes the dipolar energy. We haven't tested the orbital moments against measurements.", "The remaining notes are on the crystal's structure and ground state.", "r²SCAN puts the magnetic metals Cr, Fe and Co too low in energy beside many of their compounds, so one that has been made can seem unstable, most of all where that element is among its competing phases.", "The magnetic orders were compared without spin–orbit coupling, which is strong on Ru, and can change which is lowest.", "r²SCAN can give a metal moments that are too large, or that the real one lacks, and can choose the wrong order."], "structure": {"cell": {"a": 3.805, "c": 3.783}, "sites": [["Cr", "1a", 0, 0, 0], ["Ru", "1c", 0.5, 0.5, 0], ["Ir", "2e", 0, 0.5, 0.5]], "relaxed_in": "r²SCAN", "starting_structure": "a calculated one from the Alexandria database"}, "values": {"anisotropy_constant_MJ_per_m3": -6.41, "anisotropy_energy_meV_per_magnetic_atom": -2.2, "easy_plane_at_right_angles_to": "c", "direction_is_clear_of_the_k_point_error": true, "field_that_turns_it_out_of_the_plane_T": 72, "spin_magnetisation_T": 0.22, "orbital_moments_μB": {"spins along c": {"Cr": 0.007, "Ru": 0.062, "Ir": 0.064}, "spins along a": {"Cr": 0.033, "Ru": 0.088, "Ir": 0.068}}}, "ground_state": {"method": "r²SCAN", "program": "dft", "energy_above_hull_meV_per_atom": 21, "magnetic_order": "ferrimagnetic"}, "notes_on_the_results": {"notes": ["Spin–orbit coupling is added to the collinear state by second variation. In r²SCAN the spin moments within atomic spheres are Cr 2.42, Ru −0.77, Ir −0.32 μB. The magnetic atoms are taken to be those of Cr.", "The spins lie in the plane at right angles to c. Along c they cost 2.19 meV per magnetic atom more, so K = −6.41 MJ/m³, to within about 0.12 from the k-points and how they are summed.", "In meV per magnetic atom, the energy along a less that along c is made of −2.19 from spin–orbit coupling in second variation with smearing, −0.02 from removing the smearing and +0.02 from the dipolar fields between the atoms (without a sample's shape). Half the change in each element's spin–orbit energy is Cr +0.23, Ru +0.13, Ir −2.72. That splits what two elements cause together equally between them, and would add up to the first part if second order were exact.", "Orbital moments are means over a site's atoms, projected on orthogonalised (Löwdin) atomic orbitals, in second variation, and positive where parallel to the atom's spin.", "As a magnet it has no easy axis, and so no magnetic hardness.", "The dipolar part is summed over the spin density of the run without spin–orbit coupling. It leaves out each atom's field on itself, taking an atom to be all the points that lie nearest to it.", "In its projected form, r²SCAN sees the spin density only along the direction that is being tested, so a tilt of the spins away from that direction has no exchange field.", "The finest k-mesh has 18,522 points. The directions' energies are summed on it by tetrahedra, which have no smearing but converge more slowly with the k-mesh. The density, the spin and orbital moments and the elements' shares have a Gaussian smearing of 0.1 eV. The PAW data and the cutoff, of 627 eV, are the defaults of the DFT code."]}, "run_times": {"this_property": ["r²SCAN single point (4 atoms, 686 k-points, spin-polarised): 29 s on 4 vCPUs (Intel Xeon).", "NumPy and SciPy, dipolar sum over the spin density: 3 s on 4 vCPUs (Intel Xeon).", "r²SCAN single point with force-theorem magnetic anisotropy, continued from the converged state, 2 runs (4 atoms, 686 k-points, spin-polarised): 3.8 min (5,488-point k-mesh for the non-self-consistent bands) and 7.5 min (18,522-point k-mesh for the non-self-consistent bands) on 4 vCPUs (Intel Xeon).", "Together these used 48 vCPU-minutes."]}}